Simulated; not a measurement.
{"formula": "SrO", "space_group": "Fm-3m", "property": "band gap's change with temperature", "method": {"name": "the non-adiabatic theory of Allen, Heine and Cardona, with r²SCAN's electrons and harmonic phonons from displaced atoms in a supercell, and a learned potential's thermal expansion", "program": "VASP 6.6.1, with our DFT code for the Born charges, the electronic permittivity and the expansion's effect on the gap; UPET 0.3.1 for the learned potentials; phonopy 4.13.0 to test the phonons; and our own scripts for the force constants, the longest polar waves, Fröhlich's estimate and the expansion", "known_error": "In our tests on tetrahedral group IV, III–V and II–VI semiconductors, 12 slopes near 300 K were typically 12% off measurement, mostly too gentle, and 15 zero-point shifts 40% off (most against the values in Miglio et al., arXiv:2011.12765), mostly too large in size, but other crystals may err far more: in LiH the method missed nearly all of the gap's measured fall from 0 to 300 K."}, "notes": ["Each shift, and each change of the cell, is from the static crystal, whose atoms are at rest. A band edge's shift is positive upward in energy. The edges' wave vectors are the ground state's, and a real or warm crystal may order its valleys otherwise. Excitons, spin–orbit coupling and the phonons' anharmonicity are left out.", "The thermal expansion is by the quasi-harmonic approximation to first order, in the learned potential PET-OMAD, on a structure that the potential relaxed and DFT didn't. Its strains are put on the cell that is given, and DFT gives their effect on the gap.", "Such potentials' expansions are typically 10 to 20% off measurement, and sometimes far more.", "The phonons were calculated in one supercell, of 54 atoms and with one wave vector for its electrons, and interpolated to a mesh of 32×32×32, with a correction for longer polar waves.", "A broadening of the levels by 20 meV leaves the polar phonons' part of the slope unsure by about 20%, and usually too steep.", "Fröhlich's binding, αħω, is what the field of the polar phonons alone would give a carrier at its band edge, and is only for comparison. Its mass is the square of the mean of √m over directions and over the edge's bands, a polar phonon's energy from the edge.", "The gap at 300 K is the ground state's gap plus the shift, so it has that gap's error.", "The remaining notes are on the crystal's structure and ground state.", "The gap in r²SCAN is typically 20 to 30% too narrow, by our tests."], "caution": "The crystal's structure or ground state is in some doubt; see the notes after the results.", "values": {"slope_at_300_K_meV_per_K": -0.38, "zero_point_shift_meV": -352, "shift_at_300_K_meV": -397, "change_from_0_to_300_K_meV": -45, "band_gap_at_300_K_in_r²SCAN_eV": 3.4, "by_vibrations_at_a_fixed_lattice": {"slope_at_300_K_meV_per_K": -0.39, "zero_point_shift_meV": -355, "shift_at_300_K_meV": -402}, "by_thermal_expansion": {"slope_at_300_K_meV_per_K": 0.01, "zero_point_shift_meV": 2, "shift_at_300_K_meV": 5}, "valence_edge_at_a_fixed_lattice": {"at": "Γ", "slope_at_300_K_meV_per_K": 0.33, "zero_point_shift_meV": 230, "shift_at_300_K_meV": 277}, "conduction_edge_at_a_fixed_lattice": {"at": "X", "slope_at_300_K_meV_per_K": -0.06, "zero_point_shift_meV": -124, "shift_at_300_K_meV": -125}, "frohlich_coupling": {"hole": 4.3, "electron": 2.5}, "frohlich_binding_meV": {"hole": 253, "electron": 148}, "frohlich_mass_m_e": {"hole": 1.6, "electron": 0.55}, "mean_electronic_permittivity": 3.5, "mean_static_permittivity": 16.2, "mean_polar_phonon_meV": 59, "mean_phonon_meV": 28, "rms_displacement_along_one_axis_pm": {"O": {"0 K": 6.1, "300 K": 8.7}, "Sr": {"0 K": 3.9, "300 K": 7.7}}, "volume_change_in_a_learned_potential_percent": {"0 K": 0.66, "300 K": 1.47}}, "measured": ["Measured: band gap 5.8 eV.", "Measured: band gap 5.7 eV.", "Measured: electronic permittivity 3.31 (NaCl type).", "Measured: electronic permittivity 3.46 (rocksalt).", "Measured: static permittivity 13.", "Measured: static permittivity 13.3 (273 K, at 2 MHz).", "Measured: static permittivity 13.3 (273 K, dielectric measurement at 2 MHz)."], "structure": {"cell": {"a": 5.16}, "sites": [["Sr", "4a", 0, 0, 0], ["O", "4b", 0.5, 0.5, 0.5]], "relaxed_in": "r²SCAN", "starting_structure": "a measured one from the Crystallography Open Database"}, "ground_state": {"method": "r²SCAN", "program": "our DFT code", "energy_above_hull_meV_per_atom": 0, "band_gap_eV": 3.8, "magnetic_order": "none"}, "notes_on_the_results": {"notes": ["A second learned potential, PET-MAD, gives its own expansion, likewise of a structure that it relaxed, which moves the gap by +2 meV at 0 K and +4 meV at 300 K, with a slope of +0.009 meV/K.", "Halving that mesh moves the shifts at 0 and 300 K by 8 and 11 meV, and the slope by 0.03 meV/K.", "In VASP's runs for the vibrations, the gap between the wave vectors of the ground state's edges is 3.80 eV before any shift.", "The remaining notes are on the crystal's structure and ground state.", "Learned potentials relaxed some other structures of this formula and put them higher, and DFT didn't calculate them, so one may still be lower."]}, "run_times": {"this_property": ["Our DFT code, r²SCAN single point, 8 runs (2 atoms): from 1 s (7×7×7 k-mesh) to 4 s (10×10×10 k-mesh) on 4 vCPUs (Intel Xeon), summing to 18 s.", "Our DFT code, r²SCAN DFPT permittivity and Born charges with their ground state (2 atoms, 7×7×7 k-mesh, 8×8×8 k-mesh for the field's response in a reduced basis): 13 s on 4 vCPUs (Intel Xeon).", "The learned potential PET-OMAD, relaxation, and quasi-harmonic phonons in supercells (2-atom unit cell): 21 s on 4 vCPUs (AMD EPYC).", "Our DFT code, r²SCAN single point with band energies, 10 runs (2 atoms): from 1 s to 6 s (both of those: 7×7×7 k-mesh, bands at 29 k-points) on 4 vCPUs (Intel Xeon), summing to 28 s.", "The learned potential PET-MAD, relaxation, and quasi-harmonic phonons in supercells (2-atom unit cell): 29 s on 4 vCPUs (AMD EPYC)."]}}